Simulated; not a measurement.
{"formula": "TbPdSn", "space_group": "Pnma", "property": "electric field gradients and quadrupole couplings", "method": {"name": "r²SCAN", "program": "our DFT code", "known_error": "In our tests on 74 crystals, 83 quadrupole couplings of various elements lay typically 10% from the measured ones, and within 25% four times in five, though small ones can be far off."}, "notes": ["The gradients are for atoms at rest. Vzz is the tensor's principal value of largest size. A coupling is the size of eQVzz/h, for the isotope's tabulated quadrupole moment Q (Stone, IAEA, INDC(NDS)-0833, 2021).", "Spin–orbit coupling is left out, which can move the gradients at and beside Sn. In our tests it moved some heavy elements' by next to nothing, and Bi's in Bi₂Se₃ by over half.", "The gradient at Pd is what is left of large parts that cancel. In our repeats of gradients over 0.3 × 10²¹ V/m² that passed our other checks, our DFT code's and VASP's sizes differed by over a quarter at 3 of 36 sites of Pd and 12 of 55 of Pt.", "In our tests on five metals of lanthanides with 4f in the core, each relaxed in both codes, our DFT code's and VASP's gradients at atoms other than the lanthanide and Pt differed by up to a quarter, and small ones and their asymmetries by more.", "Any hyperfine field from the 4f moments of Tb is left out.", "The remaining notes are on the crystal's structure and ground state.", "A real form can lie above another if it is made at high pressure or temperature. DFT can also misrank two forms, as r²SCAN puts rutile above anatase, and hcp Co above bcc.", "Tb is calculated as trivalent, with its 4f electrons held in the core, so their moment and levels are left out. Its PAW file is pslibrary's, regenerated with an added f projector that was set by agreement with VASP.", "The ground state's values with spin–orbit coupling are our DFT code's without it, plus the changes that VASP finds in r²SCAN, since our DFT code can't add it with our PAW files that hold 4f electrons in the core."], "caution": "Some of these results are doubtful; see the notes after them.", "structure": {"cell": {"a": 7.237, "b": 4.624, "c": 7.926}, "sites": [["Tb", "4c", 0.0097, 0.25, 0.2069], ["Pd", "4c", 0.2975, 0.25, 0.9166], ["Sn", "4c", 0.195, 0.25, 0.588]], "relaxed_in": "r²SCAN", "starting_structure": "a calculated one from the Materials Project"}, "values": {"sites": {"Tb": {"Vzz_1e21_V_per_m2": null}, "Pd": {"Vzz_1e21_V_per_m2": 4.67, "asymmetry": 0.33, "Vzz_axis": "towards a neighbouring Sn", "isotope": "105Pd", "quadrupole_coupling_size_MHz": 74.4, "highest_NQR_line_MHz": 21.9}, "Sn": {"Vzz_1e21_V_per_m2": 11.5, "asymmetry": 0.01}}}, "ground_state": {"method": "r²SCAN", "program": "our DFT code", "energy_above_hull_meV_per_atom": 7, "magnetic_order_without_4f_moments": "none"}, "notes_on_the_results": {"notes": ["In 10²¹ V/m², Vzz comes out as −2.25 (asymmetry 0.68) at Tb. That isn't given as a value, since the 4f electrons are frozen as a round shell, which leaves out their own gradient.", "By Löwdin's projections, Pd's d orbitals hold 9.30 electrons, and dxy + dx²−y² − (dxz + dyz)/2 − dz² is −0.03, with z along the axis of Vzz. These counts move charge from anions to cations, so they compare only between sites with like neighbours, and to about 0.03 electron. A positive imbalance makes Vzz more positive, but uneven p orbitals, which aren't counted, often outweigh it.", "At Sn, a coarser mesh of k-points may change the gradient by up to a quarter, or by 0.04 × 10²¹ V/m² where it is small.", "The remaining notes are on the crystal's structure and ground state.", "The crystal lies 7 meV per atom above another structure of this formula, one built by analogy with a form of TbPtSn, in space group P-62m."]}, "run_times": {"this_property": ["Our DFT code, r²SCAN single point with electric field gradients (12 atoms, 672 k-points): 25 s on 16 vCPUs (AMD EPYC).", "Our DFT code, r²SCAN single point with electric field gradients (12 atoms, 320 k-points): 38 s on 4 vCPUs (AMD EPYC).", "Our DFT code, r²SCAN single point (12 atoms, 320 k-points): 45 s on 4 vCPUs (AMD EPYC).", "Together these used 12 vCPU-minutes."]}}